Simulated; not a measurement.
{"formula": "Fe11O12", "space_group": "P-1", "property": "a calculation that gave no result", "of": {"calculation": "a slab", "settings": {"faces": 3, "most_electrons": 3000, "hybrid_electrons": 1650, "states": true, "thickness": 12, "hybrid": true}, "face": "(2 0 -1)"}, "method": {"name": "a slab, for the crystal as relaxed in r²SCAN+U (U = 2.5 eV on Fe)", "program": "dft"}, "notes": ["The remaining notes are on the crystal's structure and ground state.", "In our tests on oxides, the gap in r²SCAN with a U missed measured ones by 0.5 eV on average, and was about as often too wide as too narrow.", "r²SCAN+U can choose the wrong magnetic order, or give one to a crystal that really has none."], "caution": "Some of these results are doubtful; see the notes after them.", "structure": {"cell": {"a": 6.153, "b": 6.776, "c": 6.714, "alpha": 72.2, "beta": 63.88, "gamma": 76.33}, "sites": [["Fe", "1a", 0, 0, 0], ["Fe", "2i", 0.0908, 0.3165, 0.1711], ["Fe", "2i", 0.1719, 0.6724, 0.3316], ["Fe", "2i", 0.2678, 0.9974, 0.4784], ["Fe", "2i", 0.3375, 0.3247, 0.6823], ["Fe", "2i", 0.4074, 0.6807, 0.8423], ["O", "2i", 0.0568, 0.6566, 0.0777], ["O", "2i", 0.0848, 0.9947, 0.2646], ["O", "2i", 0.2276, 0.3453, 0.4137], ["O", "2i", 0.2946, 0.6639, 0.5949], ["O", "2i", 0.3824, 0.9866, 0.7466], ["O", "2i", 0.4549, 0.358, 0.9158]], "relaxed_in": "r²SCAN+U (U = 2.5 eV on Fe)", "starting_structure": "a calculated one from the Materials Project"}, "ground_state": {"method": "r²SCAN+U", "program": "dft", "energy_above_hull_meV_per_atom": 40, "magnetic_order": "antiferromagnetic"}, "notes_on_the_results": {"notes": ["Those differ slightly, which adds to the error of any difference between the runs, and can by itself fail a check.", "The slab of (2 0 -1) gave no values. A run needed more time or memory than it was given.", "The remaining notes are on the crystal's structure and ground state.", "The lowest calculated mixture of competing phases rests on the fitted energy of Fe, with which that metal's compounds are usually off by 0.1 eV for each of its atoms, and seldom by over 0.3. Alloys and other metal-rich compounds of Fe are left out in r²SCAN+U, and one of them might lower the mixture."]}, "run_times": {"this_calculation": ["The learned potential PET-OMat, first guess at the structure, which DFT may not use (46 atoms): 12 s on 4 vCPUs (AMD EPYC).", "The learned potential PET-OMat, screening and relaxations of candidate slabs, 4 runs: from 1.7 min (at most 96 atoms, 1 face) to 13 min (at most 185 atoms, 12 faces) on 16 vCPUs (AMD EPYC), summing to 24 min.", "r²SCAN+U relaxation in a fixed cell, with its SCF unconverged, 3 runs (spin-polarised, cell with vacuum): from 33 min (92 atoms, 6 k-points) to 64 min (138 atoms, 3 k-points) on 16 vCPUs (AMD EPYC), summing to 2.2 h.", "r²SCAN+U relaxation in a fixed cell, unfinished, 2 runs (spin-polarised, cell with vacuum): 6.3 h (138 atoms, 3 k-points) and 7.5 h (92 atoms, 6 k-points) on 32 vCPUs (AMD EPYC).", "r²SCAN+U single point, 12 runs (spin-polarised): from 37 s (92 atoms, 2 k-points, cell with vacuum) to 29 min (138 atoms, 8 k-points, cell with vacuum) on 16 vCPUs, summing to 67 min.", "r²SCAN+U single point (138 atoms, 8 k-points, spin-polarised, cell with vacuum): 19 min on 32 vCPUs (AMD EPYC).", "r²SCAN+U relaxation in a fixed cell, 7 runs (spin-polarised): from 3.3 min (46 atoms, 32 k-points, 7 steps) to 23 min (92 atoms, 6 k-points, cell with vacuum, 9 steps) on 16 vCPUs (AMD EPYC), summing to 90 min.", "r²SCAN+U single point with band energies, 4 runs (spin-polarised): from 24 s (46 atoms, 18 k-points, bands at 1 k-point) to 14 min (138 atoms, 15 k-points, bands at 17 k-points, cell with vacuum) on 16 vCPUs (AMD EPYC), summing to 33 min.", "HSE06 single point with band energies, 2 runs (46 atoms, 18 k-points, bands at 3 k-points, spin-polarised): 2.5 min each on 32 vCPUs (AMD EPYC).", "PBEsol+U single point, 2 runs (46 atoms, 9 k-points, spin-polarised): 16 to 40 s each on 4 vCPUs (AMD EPYC).", "PBEsol+U search for the lowest filling of the orbitals (46 atoms, 9 k-points, spin-polarised, light settings): 2.7 min on 16 vCPUs (AMD EPYC).", "HSE06 single point, with its SCF unconverged, 6 runs (92 atoms, spin-polarised, cell with vacuum): from 23 min (2 k-points) to 57 min (6 k-points) on 32 vCPUs (AMD EPYC), summing to 3.6 h.", "r²SCAN+U relaxation in a fixed cell (92 atoms, 6 k-points, spin-polarised, cell with vacuum, 8 steps): 3.4 h on 32 vCPUs (Intel Xeon).", "Together these used 770 vCPU-hours."]}}